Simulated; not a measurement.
{"material": "amorphous SiO₂/largely crystalline HfO₂ with an oxide layer of 50% V and 50% Zr", "family": "dipole layers between amorphous silica and largely crystalline hafnia", "design": {"dopant": "V", "codopant": "Zr", "share": 50}, "added_cations_1e14_per_cm2": {"V": 3.63, "Zr": 3.63}, "method": "Learned potentials made this structure. NEP89 quenched the two films, and PET-MAD relaxed them, and then, with every mass set to 25 u, melted the middle of the stack at 5000 K, held it at 3200 K for 4.5 ps, cooled it to 1400 K in 9 ps and then to 100 K, and relaxed it. r²SCAN at 500 eV (PAW, Γ point, dipole correction) then relaxed it for up to 12 steps, towards 0.12 eV/Å. Atoms tagged 0 stayed where the potentials put them, and those tagged 2 moved as one body. The undoped stacks' and crystalline oxides' values were calculated beforehand in the DFT code, with the same PAW files. A threshold shift is the vacuum step of a blank, which is the same stack with a layer of HfO₂, less this stack's.", "check_against_measurements": "This method missed its check: for six elements, differences between mean shifts were 0.32 V off, where 0.25 was allowed and predicting no change gives 0.44. That supports a large change's direction, and not its size. The other quantities are unchecked. No measured shift was compared for V. No measured shift was compared for Zr.", "limits": "There is no silicon channel, gate metal or fixed charge, and the layer was put at the interface by hand. The potentials have no explicit long-range electrostatics. PET-MAD's energies favour large dipoles more than r²SCAN's do, so it probably exaggerates differences between layers. The slab's free faces can set its gap. The melt's height is fixed by an assumed volume for each oxide, which the added thickness mostly repeats.", "note": "This is one small glass. Its step scatters from glass to glass by 0.6 to 1.2 V, depending on the layer, so only the mean of many is a prediction. A state's shares are as the DFT code divides it among the atoms, and another division would give other shares.", "zero_of_the_shifts": "The blank only adds HfO₂ to HfO₂, which should shift nothing, yet its vacuum step lies 0.26 ± 0.05 V from that of the stack with no layer, for an unknown cause. So the zero of these shifts is unsure by about that much, and those from the blank were mostly more negative than the measured ones. This layer's mean shift is negative from the blank and positive from the stack with no layer, so the calculation doesn't show which way it moves a threshold.", "threshold_shift_of_all_cells_V": {"mean": -0.211, "standard_error": 0.069, "cells": 127, "mean_from_the_stack_with_no_layer": 0.052}, "r2SCAN": {"vacuum_step_hafnia_less_silica_eV": -2.111, "slab_gap_eV": 1.879, "highest_filled_state_shares": {"O": 0.93, "Si": 0.01, "Hf": 0.01, "V": 0.0, "Zr": 0.05}, "lowest_empty_state_shares": {"O": 0.27, "Si": 0.0, "Hf": 0.02, "V": 0.69, "Zr": 0.01}, "threshold_shift_V": 0.112, "largest_force_left_eV_per_angstrom": 0.078, "dopants": {"V": {"effective_coordination_number": 3.82, "oxygen_bond_angstrom": 1.711, "share_of_its_oxygens_on_Si": 0.07, "share_of_its_oxygens_on_Hf": 0.36}, "Zr": {"effective_coordination_number": 4.93, "oxygen_bond_angstrom": 2.067, "share_of_its_oxygens_on_Si": 0.26, "share_of_its_oxygens_on_Hf": 0.47}}, "Si_O_Si_bridges": 44, "oxygens_on_one_Si": 8, "O_O_bonds": 0}, "HSE06_on_that_structure": {"vacuum_step_hafnia_less_silica_eV": -2.233, "slab_gap_eV": 3.002}, "structure_from_the_learned_potentials": {"cell_angstrom": [10.5, 10.5, 30.0], "elements": "O O O O Si O O Si O O O Si O O Si O O Si O O O O O O O O O O Si O Si O Si O O Si O Si O O O O Si O Si O O Si O O Si Si Si O O Si O O O O O Si Si O Si Si O Si Si Si O O O O O O O O O O O Hf Hf O Hf Hf O O O O O O O O O O O O O Hf O Hf O Hf O O O Hf O O O O Hf O O O O O Hf O Hf O Hf Hf Hf Hf Hf Hf Hf Hf O O O Hf Hf O O Hf O O O Hf O Hf O O V V O V O O O O O Zr O O Zr O O Zr O O O Zr O O V O", "tags": "10111101010011110011001101001001100010001001010101010111000000010100100111211111222121211122212122222212121112221111221211211111212212222222111211111111111111111111111111", "positions_angstrom": [[1.177, 1.855, 10.146], [8.316, 8.392, 5.619], [5.829, 3.794, 11.056], [1.867, 8.349, 14.353], [1.61, 2.562, 11.564], [8.154, 4.346, 12.249], [6.318, 6.711, 5.441], [4.312, 3.614, 10.454], [1.421, 1.264, 5.695], [6.35, 0.744, 10.432], [6.534, 1.057, 6.12], [5.37, 5.598, 6.132], [4.001, 10.007, 10.352], [3.679, 10.066, 13.66], [8.175, 9.041, 13.394], [0.168, 3.157, 12.125], [9.181, 1.003, 5.761], [1.27, 0.757, 8.992], [7.233, 10.025, 12.544], [8.304, 1.816, 11.88], [0.269, 9.429, 5.896], [5.67, 9.144, 5.928], [8.921, 7.992, 12.362], [3.277, 7.526, 9.296], [2.613, 5.385, 7.736], [7.006, 6.418, 11.188], [7.86, 4.992, 8.297], [8.038, 2.604, 7.478], [6.668, 4.946, 11.875], [3.978, 0.631, 5.896], [2.709, 4.539, 6.352], [9.35, 6.255, 10.184], [2.822, 8.876, 10.189], [3.137, 3.019, 6.649], [5.168, 0.045, 8.193], [8.206, 8.943, 8.52], [1.516, 9.722, 9.617], [0.126, 0.5, 6.278], [1.202, 4.577, 5.759], [2.591, 0.856, 8.065], [4.239, 4.995, 9.641], [9.595, 8.329, 7.941], [6.825, 8.054, 6.202], [5.694, 5.27, 13.072], [2.78, 1.459, 6.564], [4.339, 2.172, 9.687], [8.992, 4.563, 5.957], [8.367, 7.299, 10.973], [10.44, 6.802, 5.967], [5.674, 1.62, 12.847], [10.389, 5.257, 6.44], [3.088, 8.618, 13.261], [3.793, 6.082, 8.576], [8.866, 9.905, 14.6], [9.269, 3.588, 10.007], [6.88, 0.985, 11.94], [3.939, 5.173, 5.464], [8.042, 10.459, 7.954], [7.034, 8.044, 7.831], [0.086, 0.824, 7.891], [4.993, 6.322, 7.533], [9.786, 8.22, 6.326], [7.77, 4.099, 6.947], [8.119, 8.652, 10.085], [9.235, 4.966, 9.166], [4.933, 0.642, 9.663], [6.305, 4.276, 6.289], [5.329, 0.082, 6.57], [9.112, 3.211, 11.585], [7.97, 1.132, 6.842], [10.423, 5.112, 8.074], [2.518, 8.456, 11.739], [2.882, 3.593, 11.284], [4.647, 0.02, 20.908], [5.772, 6.963, 24.505], [10.01, 6.944, 20.95], [0.107, 2.188, 18.668], [7.434, 8.579, 18.792], [1.978, 3.526, 20.346], [1.525, 5.657, 14.946], [8.535, 1.712, 22.743], [1.815, 8.708, 24.131], [4.401, 10.46, 23.032], [7.841, 1.576, 19.129], [9.649, 3.462, 23.032], [5.884, 5.081, 20.408], [5.813, 5.206, 22.549], [7.187, 6.837, 20.634], [7.426, 5.053, 18.844], [4.782, 3.388, 20.874], [8.214, 6.958, 24.557], [2.962, 10.459, 24.556], [3.286, 5.21, 22.744], [2.108, 3.735, 16.9], [0.522, 6.961, 24.503], [9.905, 3.358, 20.891], [5.772, 3.459, 24.507], [0.564, 8.708, 22.546], [2.963, 3.459, 24.559], [1.814, 5.209, 24.131], [8.214, 10.459, 24.556], [7.067, 8.708, 24.133], [4.602, 6.985, 20.872], [1.815, 1.707, 24.132], [10.008, 5.163, 18.988], [0.563, 5.21, 22.545], [10.317, 7.75, 15.971], [0.857, 8.719, 20.393], [8.746, 2.901, 17.015], [3.286, 1.711, 22.743], [8.537, 8.709, 22.742], [8.534, 5.21, 22.741], [6.051, 8.55, 20.436], [3.152, 3.52, 14.336], [8.374, 6.693, 17.238], [9.981, 10.49, 20.801], [8.213, 3.461, 24.559], [5.813, 1.701, 22.549], [8.719, 6.844, 19.272], [0.562, 1.7, 22.547], [3.455, 7.155, 18.855], [5.143, 1.206, 18.59], [7.065, 1.708, 24.133], [3.527, 10.43, 19.247], [0.948, 1.88, 20.547], [0.805, 5.123, 20.498], [8.719, 3.427, 19.051], [5.718, 6.642, 14.452], [4.4, 3.46, 23.036], [6.158, 1.729, 20.458], [2.963, 6.959, 24.557], [5.814, 8.707, 22.549], [4.856, 5.681, 18.654], [9.651, 10.46, 23.03], [7.066, 5.209, 24.134], [3.286, 8.709, 22.742], [0.522, 3.461, 24.501], [4.401, 6.961, 23.032], [5.773, 10.46, 24.505], [0.522, 10.46, 24.503], [2.436, 1.221, 18.008], [8.592, 10.21, 19.31], [4.271, 5.531, 15.726], [9.651, 6.96, 23.03], [7.239, 3.455, 20.591], [2.226, 1.543, 12.632], [1.286, 2.226, 17.32], [2.848, 4.631, 15.493], [7.131, 10.293, 20.715], [5.463, 1.833, 16.895], [4.176, 1.564, 15.824], [6.955, 5.253, 15.325], [7.304, 8.006, 14.34], [2.004, 0.174, 20.592], [5.726, 3.439, 17.131], [3.896, 1.478, 13.734], [4.721, 8.762, 18.887], [9.954, 8.563, 19.022], [8.831, 1.251, 15.985], [6.069, 7.533, 16.456], [6.778, 1.141, 16.037], [7.971, 8.374, 16.369], [8.767, 10.235, 17.225], [1.954, 6.736, 20.134], [4.226, 7.556, 13.566], [6.43, 5.561, 17.098], [2.25, 8.902, 18.93], [0.527, 1.527, 16.01], [1.358, 7.306, 15.651], [2.377, 7.12, 17.042]]}, "structure_after_r2SCAN": {"cell_angstrom": [10.5, 10.5, 30.0], "elements": "O O O O Si O O Si O O O Si O O Si O O Si O O O O O O O O O O Si O Si O Si O O Si O Si O O O O Si O Si O O Si O O Si Si Si O O Si O O O O O Si Si O Si Si O Si Si Si O O O O O O O O O O O Hf Hf O Hf Hf O O O O O O O O O O O O O Hf O Hf O Hf O O O Hf O O O O Hf O O O O O Hf O Hf O Hf Hf Hf Hf Hf Hf Hf Hf O O O Hf Hf O O Hf O O O Hf O Hf O O V V O V O O O O O Zr O O Zr O O Zr O O O Zr O O V O", "tags": "10111101010011110011001101001001100010001001010101010111000000010100100111211111222121211122212122222212121112221111221211211111212212222222111211111111111111111111111111", "positions_angstrom": [[1.17, 1.866, 10.124], [8.316, 8.392, 5.619], [5.832, 3.721, 11.016], [1.751, 8.053, 14.326], [1.617, 2.5, 11.562], [8.146, 4.284, 12.229], [6.318, 6.711, 5.441], [4.298, 3.578, 10.446], [1.421, 1.264, 5.695], [6.358, 0.629, 10.44], [6.534, 1.057, 6.12], [5.37, 5.598, 6.132], [3.996, 9.967, 10.379], [3.585, 9.84, 13.703], [8.11, 8.846, 13.426], [0.165, 3.078, 12.127], [9.181, 1.003, 5.761], [1.27, 0.757, 8.992], [7.26, 9.934, 12.606], [8.296, 1.749, 11.852], [0.269, 9.429, 5.896], [5.67, 9.144, 5.928], [8.832, 7.818, 12.378], [3.278, 7.52, 9.286], [2.613, 5.385, 7.736], [6.997, 6.32, 11.042], [7.86, 4.992, 8.297], [8.038, 2.604, 7.478], [6.678, 4.885, 11.798], [3.978, 0.631, 5.896], [2.709, 4.539, 6.352], [9.388, 6.242, 10.179], [2.813, 8.844, 10.201], [3.137, 3.019, 6.649], [5.168, 0.045, 8.193], [8.206, 8.943, 8.52], [1.521, 9.726, 9.647], [0.126, 0.5, 6.278], [1.202, 4.577, 5.759], [2.591, 0.856, 8.065], [4.208, 4.972, 9.648], [9.595, 8.329, 7.941], [6.825, 8.054, 6.202], [5.697, 5.275, 12.969], [2.78, 1.459, 6.564], [4.336, 2.118, 9.714], [8.992, 4.563, 5.957], [8.342, 7.237, 10.926], [10.44, 6.802, 5.967], [5.666, 1.471, 12.834], [10.389, 5.257, 6.44], [3.012, 8.391, 13.288], [3.793, 6.082, 8.576], [8.936, 9.624, 14.588], [9.272, 3.579, 10.003], [6.903, 0.874, 11.939], [3.939, 5.173, 5.464], [8.042, 10.459, 7.954], [7.034, 8.044, 7.831], [0.086, 0.824, 7.891], [4.993, 6.322, 7.533], [9.786, 8.22, 6.326], [7.77, 4.099, 6.947], [8.129, 8.625, 10.088], [9.235, 4.966, 9.166], [4.93, 0.593, 9.676], [6.305, 4.276, 6.289], [5.329, 0.082, 6.57], [9.112, 3.151, 11.567], [7.97, 1.132, 6.842], [10.423, 5.112, 8.074], [2.529, 8.322, 11.733], [2.886, 3.54, 11.311], [4.765, -0.575, 20.882], [5.907, 6.36, 24.488], [10.132, 6.345, 20.927], [0.21, 1.614, 18.64], [7.541, 8.009, 18.787], [2.088, 2.932, 20.316], [1.484, 5.298, 14.911], [8.67, 1.108, 22.726], [1.95, 8.105, 24.114], [4.536, 9.857, 23.015], [7.959, 0.995, 19.142], [9.783, 2.858, 23.015], [5.982, 4.509, 20.371], [5.948, 4.603, 22.532], [7.298, 6.263, 20.63], [7.528, 4.5, 18.836], [4.9, 2.804, 20.852], [8.349, 6.354, 24.54], [3.097, 9.856, 24.539], [3.42, 4.607, 22.727], [2.127, 3.288, 16.913], [0.656, 6.358, 24.486], [10.026, 2.775, 20.879], [5.907, 2.856, 24.49], [0.699, 8.104, 22.529], [3.097, 2.856, 24.542], [1.949, 4.606, 24.114], [8.348, 9.856, 24.538], [7.202, 8.105, 24.116], [4.711, 6.402, 20.845], [1.95, 1.104, 24.114], [10.109, 4.58, 18.972], [0.698, 4.607, 22.528], [10.266, 7.335, 15.954], [0.959, 8.123, 20.372], [8.803, 2.419, 17.015], [3.42, 1.107, 22.726], [8.672, 8.105, 22.725], [8.669, 4.607, 22.724], [6.147, 7.971, 20.414], [3.119, 3.185, 14.348], [8.442, 6.137, 17.211], [10.109, 9.887, 20.793], [8.348, 2.858, 24.542], [5.948, 1.098, 22.532], [8.816, 6.251, 19.26], [0.697, 1.097, 22.53], [3.552, 6.605, 18.776], [5.226, 0.676, 18.563], [7.2, 1.104, 24.116], [3.633, 9.872, 19.23], [1.054, 1.299, 20.53], [0.918, 4.531, 20.475], [8.81, 2.87, 19.026], [5.642, 6.4, 14.535], [4.534, 2.857, 23.018], [6.272, 1.154, 20.438], [3.097, 6.356, 24.54], [5.948, 8.104, 22.532], [4.963, 5.142, 18.612], [9.786, 9.857, 23.013], [7.2, 4.606, 24.116], [3.42, 8.106, 22.725], [0.657, 2.858, 24.484], [4.535, 6.358, 23.015], [5.907, 9.857, 24.488], [0.656, 9.856, 24.486], [2.545, 0.679, 17.961], [8.696, 9.63, 19.332], [4.222, 5.142, 15.763], [9.786, 6.357, 23.013], [7.343, 2.886, 20.569], [2.238, 1.408, 12.556], [1.394, 1.715, 17.315], [2.79, 4.273, 15.523], [7.244, 9.707, 20.724], [5.541, 1.349, 16.881], [4.253, 1.211, 15.794], [6.875, 4.88, 15.217], [7.216, 7.825, 14.385], [2.126, -0.386, 20.571], [5.883, 2.94, 17.133], [3.888, 1.24, 13.687], [4.817, 8.201, 18.863], [10.057, 7.973, 19.01], [8.924, 0.728, 16.027], [6.133, 7.056, 16.535], [6.853, 0.606, 16.082], [8.052, 7.872, 16.413], [8.865, 9.69, 17.251], [2.067, 6.124, 20.054], [4.126, 7.332, 13.7], [6.541, 5.034, 17.051], [2.356, 8.338, 18.939], [0.617, 1.025, 16.017], [1.325, 6.945, 15.604], [2.375, 6.731, 16.961]]}, "run_times": ["melt and quench of 2 cells with the learned potential PET-MAD, 64 runs (170 atoms): 2,926 to 6,431 s each on 4 vCPUs (AMD EPYC, Intel Xeon).", "r²SCAN relaxation, 128 runs (170 atoms): 110 to 1,240 s each on 16 vCPUs (AMD EPYC, Intel Xeon).", "HSE06 single point, 3 runs (170 atoms): 637 to 2,384 s each on 16 vCPUs (AMD EPYC, Intel Xeon)."]}